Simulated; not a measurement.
{"material": "SrHfO₃/Ba₀.₅Ca₀.₅Zr₀.₂₅Ti₀.₇₅O₃ on Ca₀.₅Pb₀.₅SnO₃(001)", "family": "junctions of perovskite oxides", "design": {"substrate": "Ca0.5Pb0.5SnO3", "face": "001", "first": "SrHfO3", "second": "Ba0.5Ca0.5Zr0.25Ti0.75O3"}, "junction": "SrHfO₃/Ba₀.₅Ca₀.₅Zr₀.₂₅Ti₀.₇₅O₃ on Ca₀.₅Pb₀.₅SnO₃(001)", "structure": "perovskite", "substrate": "Ca₀.₅Pb₀.₅SnO₃", "face": "(001)", "method": {"program": "dft", "version": "0.2.0 for most permittivities and relaxations of superlattices", "settings": "PAW at 520 eV. Each layer is relaxed in r²SCAN as a strained bulk crystal. Its band edges are those of a dielectric-dependent hybrid, which is PBE0 with its share of exact exchange set once to the inverse of the layer's electronic permittivity in r²SCAN. r²SCAN adds the shifts from a finer k-mesh and from spin–orbit coupling. The potentials at the atoms of an r²SCAN superlattice line up the two layers, whose middles are held while the interfaces relax, and the barriers are the mean of its two interfaces'."}, "check_against_measurements": {"summary": "The barrier for holes was compared with five measured junctions (Schafranek et al., 2011; Treske et al., 2015; Baniecki et al., 2017; Kim et al., 2019; Hoffmann et al., 2026), which are too few for a verdict. Two of the five are photoemission values that their authors think 0.3 and 0.4 eV too small, and two more junctions were left out since laboratories disagree. Its mean error was 0.58 eV in a value, more than the measured values' mean size of 0.34 eV, and 0.43 eV in a change between two junctions, which beats predicting no change (0.73 eV) only through one of the five. Two barriers calculated as 1.1 eV were measured as 0.16 and 0.30 eV, and one calculated as −0.54 eV as 0.15 eV. HSE06, which hadn't been chosen beforehand, did better on the same five, with 0.37 eV in a value and 0.16 eV in a change. The barrier for electrons did worse than predicting no change, with a mean error of 1.2 eV on six junctions, whose values were derived from valence offsets and gaps, or from tunnelling fits that their authors call underestimates (Kim et al., 2017 and 2019; Cho et al., 2021). Alloys and the gaps are unchecked.", "properties": {"barrier for holes": {"bar": "missed, with too few cases, an error in a change of 0.43 eV, against a bar of 0.35 and 0.73 for predicting no change, and an error in a value of 0.58 eV, against a bar of 0.17", "least_change_taken_as_resolved": "0.75 eV"}}, "failed": {"barrier for electrons": "an error in a change of 0.83 eV, against a bar of 0.13 and 0.27 for predicting no change"}}, "warnings": "An alloy is one small ordered cell, the interfaces are undoped, and the atoms don't vibrate. Whether a layer could be grown, or would relax its strain, separate or take another structure, is untested. Each bulk layer keeps a centre of inversion, so a ferroelectric is calculated unpolarised. The superlattice's free planes can polarise. In five junctions with a titanate, barring their moves in the plane changed the r²SCAN line-up by up to 0.05 eV. Relaxed in the DFT code's r²SCAN, eleven alloys' lattice constants lay from 0.1% below to 0.8% above the interpolated ones, so an alloy's strains can be out by that much. Two B cations in equal amounts are in rock-salt order, whose gap may be far from a random alloy's. The layers share an AO plane at one interface and a BO₂ plane at the other, and the barriers are the mean of the two. Those planes leave no charge even where the cations' valences differ, so any electron gas is left out.", "definitions": "The barrier for electrons is the second layer's conduction edge less the first's, and that for holes is the first's valence edge less the second's. Of the four methods, the last is the result, and the only one that the check against measurements speaks of. The substrate only sets the lattice in the plane. Strain is positive under tension, against a lattice that in an alloy is interpolated linearly between calculated ones.", "barriers_from_the_first_layer_into_the_second_eV": {"r²SCAN": {"electrons": -2.209, "holes": -0.104}, "HSE06": {"electrons": -2.136, "holes": -0.169}, "dielectric-dependent hybrid": {"electrons": -2.351, "holes": -0.504}, "that hybrid with spin–orbit coupling": {"electrons": -2.29, "holes": -0.461}}, "calculated_alignment": "straddling (type I)", "layers": [{"material": "SrHfO₃", "is_an_ordered_model_of_an_alloy": false, "strains_along_the_cell_vectors_in_the_plane_percent": [-1.8, -1.8], "principal_strains_in_the_plane_percent": [-1.8, -1.8], "strain_along_the_growth_percent": 1.24, "mean_bonds_A": {"Hf–O": 2.07}, "mean_B_O_B_angles_degrees": {"in the plane": 155.0, "across the plane": 160.8}, "electronic_permittivity_r2scan": 4.09, "share_of_exact_exchange": 0.244, "orbitals_of_the_edges_r2scan": {"valence": {"O 2p": 0.977, "Hf 5p": 0.01, "Hf 4f": 0.01}, "conduction": {"O 2p": 0.024, "Hf 5d": 0.975}}, "gap_eV": {"r²SCAN": 4.638, "HSE06": 5.723, "dielectric-dependent hybrid": 6.413, "that hybrid with spin–orbit coupling": 6.308}, "structure_before_relaxing_A": {"symbols": ["O", "O", "O", "O", "O", "O", "O", "O", "O", "O", "O", "O", "Hf", "Hf", "Hf", "Hf", "Sr", "Sr", "Sr", "Sr"], "cell": [[5.676, 0.0, 0.0], [0.0, 5.676, 0.0], [0.0, 0.0, 8.263536]], "positions": [[1.2771, 1.5609, -0.206592], [4.1151, 1.2771, 0.206592], [1.5609, 4.3989, -0.206592], [4.3989, 4.1151, 0.206592], [0.283795, 0.0, 2.065884], [2.554205, 2.838, 2.065884], [1.2771, 1.5609, 4.33836], [4.1151, 1.2771, 3.925176], [1.5609, 4.3989, 4.33836], [4.3989, 4.1151, 3.925176], [-0.283795, 0.0, 6.197652], [3.121795, 2.838, 6.197652], [0.0, 0.0, 0.0], [2.838, 2.838, 0.0], [0.0, 0.0, 4.131768], [2.838, 2.838, 4.131768], [2.838, 0.0, 2.065884], [0.0, 2.838, 2.065884], [2.838, 0.0, 6.197652], [0.0, 2.838, 6.197652]]}, "structure_after_relaxing_A": {"symbols": ["O", "O", "O", "O", "O", "O", "O", "O", "O", "O", "O", "O", "Hf", "Hf", "Hf", "Hf", "Sr", "Sr", "Sr", "Sr"], "cell": [[5.676, 0.0, 0.0], [0.0, 5.676, 0.0], [0.0, 0.0, 8.275533]], "positions": [[1.165334, 1.67285, 8.012748], [4.003334, 1.16515, 0.262785], [1.672666, 4.51085, 8.012748], [4.510666, 4.00315, 0.262785], [0.342161, 0.076333, 2.068883], [2.495839, 2.914333, 2.068883], [1.165334, 1.67285, 4.400552], [4.003334, 1.16515, 3.874981], [1.672666, 4.51085, 4.400552], [4.510666, 4.00315, 3.874981], [5.333839, -0.076333, 6.20665], [3.180161, 2.761667, 6.20665], [0.0, -0.0, -0.0], [2.838, 2.838, -0.0], [0.0, -0.0, 4.137767], [2.838, 2.838, 4.137767], [2.858083, -0.148508, 2.068883], [-0.020083, 2.689492, 2.068883], [2.817917, 0.148508, 6.20665], [0.020083, 2.986508, 6.20665]]}}, {"material": "Ba₀.₅Ca₀.₅Zr₀.₂₅Ti₀.₇₅O₃", "is_an_ordered_model_of_an_alloy": true, "strains_along_the_cell_vectors_in_the_plane_percent": [1.43, 1.43], "principal_strains_in_the_plane_percent": [1.43, 1.43], "strain_along_the_growth_percent": -0.2, "mean_bonds_A": {"Zr–O": 2.087, "Ti–O": 1.988}, "mean_B_O_B_angles_degrees": {"in the plane": 168.0, "across the plane": 163.6}, "electronic_permittivity_r2scan": 5.42, "share_of_exact_exchange": 0.184, "orbitals_of_the_edges_r2scan": {"valence": {"O 2p": 0.995}, "conduction": {"O 2p": 0.013, "Ti 3d": 0.982}}, "gap_eV": {"r²SCAN": 2.325, "HSE06": 3.417, "dielectric-dependent hybrid": 3.558, "that hybrid with spin–orbit coupling": 3.558}, "structure_before_relaxing_A": {"symbols": ["O", "O", "O", "O", "O", "O", "O", "O", "O", "O", "O", "O", "Zr", "Ti", "Ti", "Ti", "Ba", "Ca", "Ba", "Ca"], "cell": [[5.676, 0.0, 0.0], [0.0, 5.676, 0.0], [0.0, 0.0, 7.846884]], "positions": [[1.2771, 1.5609, -0.196171], [4.1151, 1.2771, 0.196171], [1.5609, 4.3989, -0.196171], [4.3989, 4.1151, 0.196171], [0.283802, 0.0, 1.961721], [2.554198, 2.838, 1.961721], [1.2771, 1.5609, 4.119613], [4.1151, 1.2771, 3.727271], [1.5609, 4.3989, 4.119613], [4.3989, 4.1151, 3.727271], [-0.283802, 0.0, 5.885163], [3.121802, 2.838, 5.885163], [0.0, 0.0, 0.0], [2.838, 2.838, 0.0], [0.0, 0.0, 3.923442], [2.838, 2.838, 3.923442], [2.838, 0.0, 1.961721], [0.0, 2.838, 1.961721], [2.838, 0.0, 5.885163], [0.0, 2.838, 5.885163]]}, "structure_after_relaxing_A": {"symbols": ["O", "O", "O", "O", "O", "O", "O", "O", "O", "O", "O", "O", "Zr", "Ti", "Ti", "Ti", "Ba", "Ca", "Ba", "Ca"], "cell": [[5.676, 0.0, 0.0], [0.0, 5.676, 0.0], [-0.007501, 0.020807, 7.898531]], "positions": [[1.277627, 1.661641, 7.626541], [4.081994, 1.339502, -0.030642], [1.586505, 4.357305, 7.929173], [4.390872, 4.035166, 0.271991], [0.115438, 0.287414, 2.052085], [2.618045, 2.69803, 2.002215], [1.340164, 1.506915, 4.174679], [4.264434, 1.441232, 3.985906], [1.404064, 4.255575, 3.912625], [4.328334, 4.189892, 3.723852], [5.553061, -0.266607, 5.846447], [3.050453, 2.998777, 5.896316], [0.0, 0.0, -0.0], [2.838, 2.838, -0.0], [-0.003751, 0.010404, 3.949266], [2.834249, 2.848404, 3.949266], [2.864508, -0.014714, 2.018249], [0.087961, 2.789074, 2.09799], [2.803991, 0.035521, 5.880282], [-0.095463, 2.907733, 5.800541]]}}], "superlattice": {"thicknesses_A": {"Ba₀.₅Ca₀.₅Zr₀.₂₅Ti₀.₇₅O₃": 21.7, "SrHfO₃": 26.9}, "atoms_held": [1, 3, 6, 8, 11, 14, 17, 20, 23, 26, 29, 31, 34, 36, 39, 42, 45, 48, 51, 53, 56, 59, 63, 66, 70, 73, 76, 79, 82, 85, 89, 92, 95, 98, 102, 105, 108, 111, 115, 118], "structure_before_relaxing_A": {"symbols": ["O", "O", "O", "O", "O", "O", "O", "O", "O", "O", "O", "O", "O", "O", "O", "O", "O", "O", "O", "O", "O", "O", "O", "O", "O", "O", "O", "O", "O", "O", "O", "O", "O", "Zr", "Zr", "Zr", "Ti", "Ti", "Ti", "Ti", "Ti", "Ti", "Ti", "Ti", "Ba", "Ba", "Ba", "Ca", "Ca", "Ca", "Ba", "Ba", "Ca", "Ca", "Ca", "O", "O", "O", "O", "O", "O", "O", "O", "O", "O", "O", "O", "O", "O", "O", "O", "O", "O", "O", "O", "O", "O", "O", "O", "O", "O", "O", "O", "O", "O", "O", "O", "O", "O", "O", "O", "O", "O", "O", "Hf", "Hf", "Hf", "Hf", "Hf", "Hf", "Hf", "Hf", "Hf", "Hf", "Hf", "Hf", "Hf", "Sr", "Sr", "Sr", "Sr", "Sr", "Sr", "Sr", "Sr", "Sr", "Sr", "Sr", "Sr", "Sr"], "cell": [[5.676, 0.0, 0.0], [0.0, 5.676, 0.0], [-0.020628, 0.057219, 48.616442]], "positions": [[1.264501, 1.698053, 48.344452], [1.277627, 1.661641, 7.626541], [1.270126, 1.682448, 15.525072], [4.074493, 1.360309, 7.867889], [4.066992, 1.381116, 15.76642], [1.594006, 4.336498, 0.030642], [1.586505, 4.357305, 7.929173], [1.579004, 4.378112, 15.827704], [4.383371, 4.055973, 8.170522], [4.37587, 4.07678, 16.069053], [0.115438, 0.287414, 2.052085], [0.107937, 0.308221, 9.950616], [0.100436, 0.329028, 17.849147], [2.618045, 2.69803, 2.002215], [2.610544, 2.718837, 9.900746], [2.603043, 2.739644, 17.799277], [1.340164, 1.506915, 4.174679], [1.332663, 1.527722, 12.07321], [1.325162, 1.548529, 19.971741], [4.264434, 1.441232, 3.985906], [4.256933, 1.462039, 11.884437], [4.249432, 1.482846, 19.782968], [1.404064, 4.255575, 3.912625], [1.396563, 4.276382, 11.811156], [1.389062, 4.297189, 19.709687], [4.328334, 4.189892, 3.723852], [4.320833, 4.210699, 11.622383], [4.313332, 4.231506, 19.520914], [5.553061, 5.409393, 5.846447], [5.54556, 5.4302, 13.744978], [3.050453, 2.998777, 5.896316], [3.042952, 3.019584, 13.794847], [3.035451, 3.040391, 21.693378], [0.0, -0.0, -0.0], [5.668499, 0.020807, 7.898531], [5.660998, 0.041614, 15.797062], [2.830499, 2.858807, 7.898531], [2.822998, 2.879614, 15.797062], [5.672249, 0.010404, 3.949266], [5.664748, 0.031211, 11.847797], [5.657247, 0.052018, 19.746328], [2.834249, 2.848404, 3.949266], [2.826748, 2.869211, 11.847797], [2.819247, 2.890018, 19.746328], [2.864508, 5.661286, 2.018249], [2.857007, 5.682093, 9.91678], [2.849506, 0.0269, 17.815311], [0.087961, 2.789074, 2.09799], [0.08046, 2.809881, 9.996521], [0.072959, 2.830688, 17.895052], [2.803991, 0.035521, 5.880282], [2.79649, 0.056328, 13.778813], [5.580537, 2.907733, 5.800541], [5.573036, 2.92854, 13.699072], [5.565535, 2.949347, 21.597603], [1.144706, 1.730069, 23.527058], [1.144706, 1.730069, 31.802591], [1.144706, 1.730069, 40.078124], [3.982706, 1.222369, 24.052628], [3.982706, 1.222369, 32.328161], [3.982706, 1.222369, 40.603694], [4.003334, 1.16515, 0.262785], [1.652038, 4.568069, 23.527058], [1.652038, 4.568069, 31.802591], [1.652038, 4.568069, 40.078124], [4.490038, 4.060369, 24.052628], [4.490038, 4.060369, 32.328161], [4.490038, 4.060369, 40.603694], [4.510666, 4.00315, 0.262785], [0.321533, 0.133552, 25.858726], [0.321533, 0.133552, 34.134259], [0.321533, 0.133552, 42.409792], [2.475211, 2.971552, 25.858726], [2.475211, 2.971552, 34.134259], [2.475211, 2.971552, 42.409792], [1.144706, 1.730069, 28.190395], [1.144706, 1.730069, 36.465928], [1.144706, 1.730069, 44.741461], [3.982706, 1.222369, 27.664824], [3.982706, 1.222369, 35.940357], [3.982706, 1.222369, 44.21589], [1.652038, 4.568069, 28.190395], [1.652038, 4.568069, 36.465928], [1.652038, 4.568069, 44.741461], [4.490038, 4.060369, 27.664824], [4.490038, 4.060369, 35.940357], [4.490038, 4.060369, 44.21589], [5.313211, 5.656886, 21.72096], [5.313211, 5.656886, 29.996493], [5.313211, 5.656886, 38.272026], [5.313211, 5.656886, 46.547559], [3.159533, 2.818886, 29.996493], [3.159533, 2.818886, 38.272026], [3.159533, 2.818886, 46.547559], [5.655372, 0.057219, 23.789843], [5.655372, 0.057219, 32.065376], [5.655372, 0.057219, 40.340909], [2.817372, 2.895219, 23.789843], [2.817372, 2.895219, 32.065376], [2.817372, 2.895219, 40.340909], [2.838, 2.838, -0.0], [5.655372, 0.057219, 27.92761], [5.655372, 0.057219, 36.203143], [5.655372, 0.057219, 44.478676], [2.817372, 2.895219, 27.92761], [2.817372, 2.895219, 36.203143], [2.817372, 2.895219, 44.478676], [2.837455, 5.584711, 25.858726], [2.837455, 5.584711, 34.134259], [2.837455, 5.584711, 42.409792], [5.635289, 2.746711, 25.858726], [5.635289, 2.746711, 34.134259], [5.635289, 2.746711, 42.409792], [2.797289, 0.205727, 21.72096], [2.797289, 0.205727, 29.996493], [2.797289, 0.205727, 38.272026], [2.797289, 0.205727, 46.547559], [-0.000545, 3.043727, 29.996493], [-0.000545, 3.043727, 38.272026], [-0.000545, 3.043727, 46.547559]]}, "structure_after_relaxing_A": {"symbols": ["O", "O", "O", "O", "O", "O", "O", "O", "O", "O", "O", "O", "O", "O", "O", "O", "O", "O", "O", "O", "O", "O", "O", "O", "O", "O", "O", "O", "O", "O", "O", "O", "O", "Zr", "Zr", "Zr", "Ti", "Ti", "Ti", "Ti", "Ti", "Ti", "Ti", "Ti", "Ba", "Ba", "Ba", "Ca", "Ca", "Ca", "Ba", "Ba", "Ca", "Ca", "Ca", "O", "O", "O", "O", "O", "O", "O", "O", "O", "O", "O", "O", "O", "O", "O", "O", "O", "O", "O", "O", "O", "O", "O", "O", "O", "O", "O", "O", "O", "O", "O", "O", "O", "O", "O", "O", "O", "O", "O", "Hf", "Hf", "Hf", "Hf", "Hf", "Hf", "Hf", "Hf", "Hf", "Hf", "Hf", "Hf", "Hf", "Sr", "Sr", "Sr", "Sr", "Sr", "Sr", "Sr", "Sr", "Sr", "Sr", "Sr", "Sr", "Sr"], "cell": [[5.676, 0.0, 0.0], [0.0, 5.676, 0.0], [-0.020628, 0.057219, 48.616442]], "positions": [[1.20078, 1.70237, 48.329444], [1.277627, 1.661641, 7.626541], [1.255161, 1.669213, 15.542957], [4.074493, 1.360309, 7.867889], [4.055749, 1.370081, 15.809215], [1.712299, 4.513218, -0.278723], [1.586505, 4.357305, 7.929173], [1.544037, 4.345416, 15.824528], [4.383371, 4.055973, 8.170522], [4.346147, 4.077611, 16.046592], [0.138441, 0.301549, 2.058679], [0.107937, 0.308221, 9.950616], [0.140516, 0.050771, 17.887415], [2.515925, 2.793213, 2.043342], [2.610544, 2.718837, 9.900746], [2.554801, 2.758705, 17.805941], [1.349396, 1.586359, 4.1987], [1.332663, 1.527722, 12.07321], [1.308096, 1.476098, 20.048678], [4.212081, 1.519949, 3.923015], [4.256933, 1.462039, 11.884437], [4.216213, 1.332818, 19.767484], [1.375726, 4.317471, 3.976661], [1.396563, 4.276382, 11.811156], [1.52046, 4.267025, 19.909422], [4.326141, 4.251662, 3.751786], [4.320833, 4.210699, 11.622383], [4.367004, 4.07803, 19.512067], [5.519948, 5.635389, 5.843044], [5.54556, 5.4302, 13.744978], [3.073959, 2.998871, 5.925392], [3.042952, 3.019584, 13.794847], [3.198443, 2.916414, 21.68842], [-0.002195, -0.00248, -0.052476], [5.668499, 0.020807, 7.898531], [5.668238, 0.089769, 15.807501], [2.830499, 2.858807, 7.898531], [2.840277, 2.909833, 15.823296], [5.653728, -0.148755, 3.927018], [5.664748, 0.031211, 11.847797], [5.667899, 0.199037, 19.832152], [2.789947, 2.750186, 3.982818], [2.826748, 2.869211, 11.847797], [2.894599, 2.989629, 19.778314], [2.843873, 5.643035, 2.018069], [2.857007, 5.682093, 9.91678], [2.858996, 0.055463, 17.848939], [0.052699, 2.692497, 2.222082], [0.08046, 2.809881, 9.996521], [0.165755, 3.13745, 17.79765], [2.793126, 0.005993, 5.886768], [2.79649, 0.056328, 13.778813], [5.512587, 2.666237, 5.882195], [5.573036, 2.92854, 13.699072], [5.642704, 3.054773, 21.547947], [1.077518, 1.784345, 23.344035], [1.144706, 1.730069, 31.802591], [1.150308, 1.728027, 40.055469], [3.948912, 1.186863, 23.938373], [3.982706, 1.222369, 32.328161], [3.98828, 1.223345, 40.588881], [3.987002, 1.134702, -0.031649], [1.699683, 4.612242, 23.606019], [1.652038, 4.568069, 31.802591], [1.653121, 4.565379, 40.075584], [4.480325, 4.061952, 24.044372], [4.490038, 4.060369, 32.328161], [4.490341, 4.06435, 40.601514], [4.620986, 3.907115, 0.386813], [0.308543, 0.186083, 25.819679], [0.321533, 0.133552, 34.134259], [0.333056, 0.161441, 42.388466], [2.480625, 2.890659, 25.820387], [2.475211, 2.971552, 34.134259], [2.473637, 2.944611, 42.391521], [1.14159, 1.727742, 28.188646], [1.144706, 1.730069, 36.465928], [1.170298, 1.713889, 44.761497], [3.977004, 1.210568, 27.669751], [3.982706, 1.222369, 35.940357], [4.000461, 1.230657, 44.222562], [1.652624, 4.563899, 28.134555], [1.652038, 4.568069, 36.465928], [1.66325, 4.571081, 44.658775], [4.484746, 4.061113, 27.619114], [4.490038, 4.060369, 35.940357], [4.491008, 4.069342, 44.144698], [5.396889, 5.435474, 21.688901], [5.322706, 5.644349, 29.981954], [5.313211, 5.656886, 38.272026], [5.334898, 5.566768, 46.50447], [3.152689, 2.829481, 29.982308], [3.159533, 2.818886, 38.272026], [3.168976, 2.933412, 46.514768], [5.667384, 0.047536, 23.752674], [5.655372, 0.057219, 32.065376], [5.659751, 0.059239, 40.330411], [2.802109, 2.885049, 23.742563], [2.817372, 2.895219, 32.065376], [2.820613, 2.893, 40.333693], [2.883336, 2.856725, -0.035644], [5.656065, 0.059421, 27.905777], [5.655372, 0.057219, 36.203143], [5.665891, 0.046376, 44.44417], [2.817109, 2.883396, 27.902913], [2.817372, 2.895219, 36.203143], [2.827597, 2.903751, 44.453968], [2.855395, 5.569605, 25.822617], [2.837455, 5.584711, 34.134259], [2.847868, 5.585312, 42.397304], [5.633993, 2.756536, 25.815008], [5.635289, 2.746711, 34.134259], [5.645445, 2.744642, 42.386918], [2.819962, 0.151474, 21.7119], [2.794195, 0.196742, 29.976791], [2.797289, 0.205727, 38.272026], [2.795392, 0.213804, 46.485889], [-0.001339, 3.039695, 29.988184], [-0.000545, 3.043727, 38.272026], [0.016011, 3.01237, 46.551067]]}}, "run_times": ["r²SCAN relaxation of a strained layer in the DFT code, 4 runs (20 atoms): 34 to 80 s each on 16 vCPUs (AMD EPYC, Intel Xeon).", "r²SCAN bands and permittivity of a strained layer in the DFT code, 2 runs (20 atoms): 138 to 202 s each on 16 vCPUs (Intel Xeon).", "r²SCAN, HSE06, dielectric-dependent hybrid and spin–orbit levels of a strained layer in the DFT code, 2 runs (20 atoms): 192 to 283 s each on 16 vCPUs (Intel Xeon).", "r²SCAN relaxation of the superlattice (120 atoms): 681 s on 16 vCPUs (Intel Xeon)."]}